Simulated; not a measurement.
{"formula": "MnZr2N3", "space_group": "Immm", "property": "relaxed structure and formation energy", "method": {"name": "r²SCAN", "program": "dft", "known_error": "On magnetic metals in our tests, it missed measured formation enthalpies by 0.08 eV per atom and volumes by 2% on average. Its competing phases and elements may have used any of our builds. Put on one zero, their energies agreed within 0.13 meV per atom in nine of ten, but about one magnetic run in fifty ended in another state."}, "notes": ["A learned potential took the relaxation's first steps, and DFT finished it. No distortion of lower symmetry was looked for, except any that an order of spins or orbitals brings, so the crystal may be unstable against one.", "The hull is built from a list of measured and predicted phases of these elements, in the same method. Most of those were relaxed by a learned potential and then loosely by DFT, which in a few left the potential's cell as it was.", "In our tests the cohesive energies of 22 transition metals missed by 0.4 eV per atom on average, and a compound carries its elements' errors in proportion.", "The states at the Fermi level are averaged over about 0.1 eV.", "A label such as N1 counts that element's sites, in the structure's order.", "Our list of phases has no other structure of this formula, so none was compared.", "r²SCAN can give a metal moments that are too large, or that the real one lacks, and can choose the wrong order."], "caution": "Some of these results are doubtful; see the notes after them.", "structure": {"cell": {"a": 3.118, "b": 3.587, "c": 11.881}, "sites": [["Mn", "2a", 0, 0, 0], ["Zr", "4i", 0, 0, 0.3518], ["N", "2d", 0.5, 0, 0.5], ["N", "4i", 0, 0, 0.169]], "relaxed_in": "r²SCAN", "before_relaxation": {"source": "a calculated one, made by putting other elements into a structure from the Materials Project or the Crystallography Open Database and relaxing it with the learned potential PET-OMat", "space_group": "Immm", "cell": {"a": 3.098, "b": 3.659, "c": 11.712}, "sites": [["Mn", "2a", 0, 0, 0], ["Zr", "4i", 0, 0, 0.3529], ["N", "2d", 0.5, 0, 0.5], ["N", "4i", 0, 0, 0.1682]]}}, "values": {"formation_energy_eV_per_atom": -1.452, "energy_above_hull_meV_per_atom": 70, "cohesive_energy_eV_per_atom": 6.28, "band_gap_eV": 0.0, "states_at_fermi_level_per_eV_per_atom": 0.28, "unenhanced_sommerfeld_coefficient_mJ_per_K2_per_mol_of_atoms": 0.65, "density_g_per_cm3": 6.98, "volume_Å3_per_atom": 11.07, "magnetic_order": "antiferromagnetic", "kind_of_order_is_decided_in_this_method": true, "net_moment_μB_per_formula_unit": 0.0, "dimensions_of_bonding": 3, "is_polar": false, "nearest_neighbours_Å": {"Mn–N": 1.79, "Zr–N": 2.17}, "neighbours": {"Mn": "4 N (2 at 1.79 and 2 at 2.01 Å) and 8 Zr at 2.96 Å", "Zr": "7 N (1 at 2.17, 2 at 2.35 and 4 at 2.39 Å), 4 Mn at 2.96 Å and 9 Zr at 3.12 to 3.59 Å", "N1": "2 Mn at 1.79 Å (180° apart) and 4 Zr at 2.35 Å", "N2": "1 Mn at 2.01 Å and 5 Zr (1 at 2.17 and 4 at 2.39 Å)"}, "shortest_distances_of_other_pairs_Å": {"Mn–Mn": 3.12}, "lowest_mixture_of_other_formulas": [{"formula": "MnZr3N4", "space_group": "Pm-3m", "share_of_atoms": 0.533, "formation_energy_eV_per_atom": -1.633, "structure_is_from": "our own calculations"}, {"formula": "Zr4N5", "space_group": "C2/m", "share_of_atoms": 0.3, "formation_energy_eV_per_atom": -1.844, "structure_is_from": "OQMD"}, {"formula": "Mn3N2", "space_group": "I4/mmm", "share_of_atoms": 0.167, "formation_energy_eV_per_atom": -0.585, "structure_is_from": "the Materials Project"}], "energy_above_that_mixture_meV_per_atom": 70}, "notes_on_the_results": {"notes": ["Through its 4 N, Mn shares edges with 8 Zr, and corners with 2 Mn (Mn–N–Mn 180°) and 2 Zr. Through its 7 N, Zr shares faces with 2 Zr, edges with 4 Mn and 7 Zr, and corners with 1 Mn and 6 Zr.", "The formation energy is relative to antiferromagnetic δ-Mn (lower in r²SCAN than its usual form), ω-Zr (lower in r²SCAN than its usual form) and N₂ molecules.", "Against the structure on which the magnetic orders were first compared, the lowest one's relaxation strains the crystal by up to 1.7%.", "Its electrons could fill whole bands, but these overlap the next by at least 0.79 eV."]}, "run_times": {"relaxation_and_ground_state": ["r²SCAN single point, 16 runs: from 3 s (6 atoms, 128 k-points, spin-polarised) to 1.9 min (24 atoms, 256 k-points, spin-polarised, light settings) on 4 vCPUs, summing to 6.8 min.", "r²SCAN single point, 6 runs (spin-polarised): from 8 s (12 atoms, 400 k-points, light settings) to 32 s (24 atoms, 180 k-points, light settings) on 16 vCPUs (AMD EPYC), summing to 1.7 min.", "r²SCAN relaxation (6 atoms, 576 k-points, spin-polarised, 7 steps): 14 s on 4 vCPUs (AMD EPYC 9R45).", "r²SCAN relaxation, 5 runs (spin-polarised): from 11 s (12 atoms, 288 k-points, 6 steps) to 34 s (24 atoms, 150 k-points, 6 steps) on 16 vCPUs, summing to 1.9 min.", "r²SCAN single point with band energies (12 atoms, 756 k-points, bands at 463 k-points, spin-polarised): 49 s on 16 vCPUs (Intel Xeon).", "Together these used 98 vCPU-minutes."]}}